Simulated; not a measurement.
{"formula": "CaCu3Pt4O12", "space_group": "Im-3", "property": "surface energy and band edges", "of": {"face": "(1 0 0)", "terminations": ["2 O, with 2 O at 0.19 Å and 4 Pt at 0.61 Å beneath it as cut", "CaCu3O4, with 2 O at 1.27 Å beneath it as cut"]}, "method": {"name": "r²SCAN on a slab", "program": "dft"}, "notes": ["The cut breaks 7.1 Ca–O (2.62 Å), 7.1 Cu–O (1.93 Å) and 7.1 Pt–O (2.02 Å) bonds per nm², for the two new faces together.", "The slab's two sides differ, so its energy and stress are their means, and any pair of numbers is in the order of the terminations.", "The slab is bare and stoichiometric. A learned potential (PET-OMat) chose its cut and starting positions, from which r²SCAN relaxed it, with its middle held.", "The values leave out spin–orbit coupling.", "The remaining notes are on the crystal's structure and ground state.", "The measured crystal that matches it was made under high pressure, and may be only metastable at normal pressure.", "r²SCAN binds monovalent Cu in oxides too weakly against divalent Cu and the metal, by about 0.1 eV for each Cu atom in our test against measurement. So it makes Cu₂O unstable against CuO and Cu, though the real one is stable.", "A non-collinear magnetic order, of which none was calculated, may be lower.", "r²SCAN can choose the wrong magnetic order, or give one to a crystal that really has none."], "caution": "Some of these results are doubtful; see the notes after them.", "structure": {"cell": {"a": 7.503}, "sites": [["Ca", "2a", 0, 0, 0], ["Cu", "6b", 0, 0.5, 0.5], ["Pt", "8c", 0.25, 0.25, 0.25], ["O", "24g", 0, 0.1687, 0.3062]], "relaxed_in": "r²SCAN", "starting_structure": "a measured one from the Crystallography Open Database", "slab": {"atoms": 200, "thickness_A": 18.8, "surface_cell": {"a": 10.61, "b": 10.61, "gamma": 90.0}}}, "values": {"mean_surface_energy_J_per_m2": null, "ionisation_energy_eV": null, "electron_affinity_eV": null}, "ground_state": {"method": "r²SCAN", "program": "dft", "energy_above_hull_meV_per_atom": 38, "magnetic_order": "antiferromagnetic"}, "notes_on_the_results": {"notes": ["Those differ slightly, which adds to the error of any difference between the runs, and can by itself fail a check.", "The slab, or the cell that it's set against, may not have kept the crystal's state of spins and orbitals, since the slab has under a quarter of that cell's gap. So its figures are unreliable, and none is given as a value.", "The remaining notes are on the crystal's structure and ground state.", "Without a U, the gap in r²SCAN of a compound with moments on an open d shell can be several times too narrow."], "on_the_method": {"known_error": "None applies, since it gives no value."}}, "run_times": {"this_property": ["The learned potential PET-OMat, first guess at the structure, which DFT may not use (40 atoms): 13 s on 4 vCPUs (AMD EPYC).", "The learned potential PET-OMat, screening and relaxations of candidate slabs, 4 runs: from 3.1 min (at most 96 atoms, 1 face) to 14 min (at most 189 atoms, 5 faces) on 16 vCPUs (AMD EPYC), summing to 27 min.", "r²SCAN single point, 18 runs (spin-polarised): from 31 s (40 atoms, 16 k-points, cell with vacuum) to 18 min (120 atoms, 36 k-points, cell with vacuum) on 16 vCPUs (AMD EPYC), summing to 2.0 h.", "r²SCAN single point, 8 runs (spin-polarised, cell with vacuum): from 8.9 min (120 atoms, 54 k-points) to 37 min (200 atoms, 36 k-points) on 32 vCPUs, summing to 2.9 h.", "r²SCAN relaxation in a fixed cell, 11 runs (spin-polarised, cell with vacuum): from 85 s (40 atoms, 16 k-points, 7 steps) to 20 min (120 atoms, 9 k-points, 14 steps) on 16 vCPUs (AMD EPYC), summing to 1.9 h.", "r²SCAN relaxation in a fixed cell, 3 runs (spin-polarised, cell with vacuum): from 25 min (120 atoms, 24 k-points, 8 steps) to 42 min (200 atoms, 16 k-points, 10 steps) on 32 vCPUs, summing to 1.7 h.", "r²SCAN single point with band energies, 3 runs (spin-polarised, cell with vacuum): from 18 min (120 atoms, 54 k-points, bands at 17 k-points) to 39 min (200 atoms, 36 k-points, bands at 14 k-points) on 32 vCPUs (Intel Xeon), summing to 94 min.", "r²SCAN single point with band energies, 2 runs (40 atoms, bands at 1 k-point, spin-polarised): 18 s (18 k-points) and 24 s (48 k-points) on 16 vCPUs (AMD EPYC).", "r²SCAN single point (200 atoms, 9 k-points, spin-polarised, cell with vacuum): 86 min on 32 vCPUs (AMD EPYC).", "HSE06 single point with band energies (40 atoms, 18 k-points, bands at 2 k-points, spin-polarised): 2.1 min on 32 vCPUs (AMD EPYC).", "HSE06 single point (40 atoms, 16 k-points, spin-polarised, cell with vacuum): 11 min on 16 vCPUs (AMD EPYC).", "HSE06 single point (80 atoms, 8 k-points, spin-polarised, cell with vacuum): 12 min on 32 vCPUs (AMD EPYC).", "Together these used 321 vCPU-hours.", "These runs were for 5 cuts of its faces together."]}}